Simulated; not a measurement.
{"formula": "Sc5CrRu6", "space_group": "Immm", "property": "orbital make-up of the electronic states", "method": {"name": "r²SCAN, with Löwdin's projections of the states", "program": "our DFT code", "known_error": "In our tests on 61 crystals, our DFT code and VASP agreed within 0.05 eV on a centre and 1 point on a share nine times in ten, but another choice of orbitals often changes a share by 10 to 60% of itself, and typically moves a centre by 0.1 eV, or by 0.3 for an early metal's d and 0.7 for a metal's p."}, "notes": ["Our DFT code projects the states on free atoms' orbitals, made orthogonal by Löwdin's method, and our own script averages over energy, so counts and shares are approximate.", "A shell's centre is the mean energy of the middle 80% of its filled states, over all its element's atoms, and its marks are the means around their 10% and 90% points. Its count includes its share of the bonds, so a formally empty shell has one too.", "Energies are from the Fermi level, and states are counted down to −12 eV, or −17 for Sc 3d and Cr 3d. A shell may have gaps between its marks, so its centre is a mean and needn't be a level. Weight in a distant band can pull a mark far out, and the centre too.", "Densities of states are of both spins, and are converged to about 5%, except beside narrow peaks and in dips. Those at the Fermi level are averaged over about 0.1 eV, so beside a steep edge they take in its tail.", "The rest of the states lies in shells that aren't named, such as most elements' outer s, or in no orbital, as between the atoms. Most metals' empty p shells aren't projected on, so their neighbours' counts and shares take in part of that weight.", "The d shell of Sc is wide enough to take in part of the neighbours' states, so its weight in the filled states and at the Fermi level can be too high.", "The remaining notes are on the crystal's structure and ground state.", "r²SCAN puts the magnetic metals Cr, Fe and Co too low in energy beside many of their compounds, so one that has been made can seem unstable, most of all where that element is among its competing phases.", "r²SCAN can give a metal moments that are too large, or that the real one lacks, and can choose the wrong order."], "structure": {"cell": {"a": 4.46, "b": 6.316, "c": 13.368}, "sites": [["Sc", "2a", 0, 0, 0], ["Sc", "4i", 0, 0, 0.3351], ["Sc", "4j", 0.5, 0, 0.1667], ["Cr", "2d", 0.5, 0, 0.5], ["Ru", "4h", 0, 0.2384, 0.5], ["Ru", "8l", 0, 0.2562, 0.1609]], "relaxed_in": "r²SCAN", "starting_structure": "a calculated one from the Alexandria database"}, "values": {"filled_shells": {"Sc 3d": {"electrons_per_atom": 1.8, "centre_eV": -1.95, "lower_mark_eV": -3.5, "upper_mark_eV": -0.5}, "Cr 3d": {"electrons_per_atom": 4.9, "centre_eV": -2.15, "lower_mark_eV": -3.6, "upper_mark_eV": -0.4}, "Ru 4d": {"electrons_per_atom": 7.5, "centre_eV": -1.92, "lower_mark_eV": -3.4, "upper_mark_eV": -0.6}}, "states_at_the_fermi_level_per_eV_per_atom": 0.6, "mean_states_per_eV_per_atom_in_ranges_from_the_fermi_level": {"−1.5 to 0 eV": 1.36, "−0.3 to 0 eV": 0.85, "0 to 0.3 eV": 0.64, "0 to 1.5 eV": 0.45}, "shares_at_the_fermi_level_percent": {"Ru 4d": 42, "Sc 3d": 22, "Cr 3d": 15, "the rest": 20}, "states_at_the_fermi_level_per_eV_per_atom_of_its_element": {"Sc 3d": 0.32, "Cr 3d": 1.1, "Ru 4d": 0.51}}, "ground_state": {"method": "r²SCAN", "program": "our DFT code", "energy_above_hull_meV_per_atom": 26, "magnetic_order": "ferromagnetic"}, "notes_on_the_results": {"notes": ["Within 1.5 eV of the Fermi level the density of states, per eV and atom and averaged over about 0.1 eV, is highest (1.89) at −1.10 eV. Within 1.5 eV of the Fermi level it is lowest (0.30) at +0.65 eV."]}, "run_times": {"this_property": ["Our DFT code, r²SCAN single point with density of states (12 atoms, 9×9×9 k-mesh, 16×16×16 k-mesh for the density of states, spin-polarised): 2.8 min on 16 vCPUs (AMD EPYC)."]}}